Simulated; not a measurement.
{"formula": "Sr3NiOs2O9", "space_group": "P-3m1", "property": "orbital make-up of the electronic states", "method": {"name": "r²SCAN+U (U = 2.4 eV on Ni), with Löwdin's projections of the states", "program": "our DFT code", "known_error": "In our tests on eleven compounds of Cr to Ni, VASP's U, which acts on other orbitals than our DFT code's, gave the d states 1 to 9 points more of the valence edge, in one made the lowest empty state another band's, and moved the d states' centre up by up to 0.4 eV and the anion's p down by up to 0.6 in the five where those were compared, while another choice of orbitals often changes a share by 10 to 60% of itself."}, "notes": ["Our DFT code projects the states on free atoms' orbitals, made orthogonal by Löwdin's method, and our own script averages over energy, so counts and shares are approximate.", "A shell's centre is the mean energy of the middle 80% of its filled states, over all its element's atoms, and its marks are the means around their 10% and 90% points. Its count includes its share of the bonds, so a formally empty shell has one too.", "What a shell has below the lowest energy that is counted, as in the 2s bands of N, O and F, is left out, so its count can be short.", "Energies are from the valence-band top, and states are counted down to −12 eV. A shell may have gaps between its marks, so its centre is a mean and needn't be a level. Weight in a distant band can pull a mark far out, and the centre too.", "The U lowers the filled states of the shell that it acts on and raises the empty ones, so these figures depend on its size.", "The shares of the highest filled and the lowest empty state are means over any states that are degenerate with them. Those within 0.3 eV can differ, since a flatter band nearby can outweigh that state.", "The rest of the states lies in shells that aren't named, such as most elements' outer s, or in no orbital, as between the atoms. Most metals' empty p shells aren't projected on, so their neighbours' counts and shares take in part of that weight.", "The empty d shell of Sr is projected on for the shares, and not for the counts.", "The d shell of Sr is wide enough to take in part of the neighbours' states, so its weight in the filled states can be too high.", "These states are calculated without spin–orbit coupling, which would split Os 5d.", "The remaining notes are on the crystal's structure and ground state.", "With spin–orbit coupling a gap in r²SCAN+U is usually too narrow, so it needn't be nearer the real one than the gap without.", "The magnetic orders were compared without spin–orbit coupling, which is strong on Os, and can change which is lowest.", "r²SCAN+U can choose the wrong magnetic order, or give one to a crystal that really has none."], "caution": "The crystal's structure or ground state is in some doubt; see the notes after the results.", "structure": {"cell": {"a": 5.576, "c": 6.844}, "sites": [["Sr", "1a", 0, 0, 0], ["Sr", "2d", "1/3", "2/3", 0.348], ["Ni", "1b", 0, 0, 0.5], ["Os", "2d", "1/3", "2/3", 0.8331], ["O", "3e", 0.5, 0, 0], ["O", "6i", 0.1708, 0.8292, 0.6729]], "relaxed_in": "r²SCAN+U (U = 2.4 eV on Ni)", "starting_structure": "a calculated one from the Alexandria database"}, "values": {"filled_shells": {"Ni 3d": {"electrons_per_atom": 8.1, "centre_eV": -4.02, "lower_mark_eV": -6.5, "upper_mark_eV": -2.0}, "Os 5d": {"electrons_per_atom": 5.3, "centre_eV": -4.87, "lower_mark_eV": -7.8, "upper_mark_eV": -0.4}, "O 2p": {"electrons_per_atom": 5.1, "centre_eV": -4.06, "lower_mark_eV": -7.2, "upper_mark_eV": -1.6}}, "shares_within_0.3_eV_of_the_valence_band_top_percent": {"O 2p": 50, "Os 5d": 46, "Sr 4d": 2, "the rest": 1}, "shares_within_0.3_eV_of_the_conduction_band_bottom_percent": {"Os 5d": 62, "O 2p": 30, "Sr 4d": 5, "Ni 3d": 1, "the rest": 3}, "shares_of_the_highest_filled_state_percent": {"O 2p": 51, "Os 5d": 46, "Sr 4d": 2, "the rest": 1}, "shares_of_the_lowest_empty_state_percent": {"Os 5d": 65, "O 2p": 21, "Sr 4d": 9, "Ni 3d": 2, "the rest": 3}}, "ground_state": {"method": "r²SCAN+U", "program": "our DFT code", "energy_above_hull_meV_per_atom": 0, "magnetic_order": "antiferromagnetic"}, "notes_on_the_results": {"notes": ["The remaining notes are on the crystal's structure and ground state.", "The ground state's band edges weren't searched for again with spin–orbit coupling, so its gap with that may be too wide.", "The crystal has moments on Os, which has no U, and in our tests on such compounds the gap in r²SCAN+U was typically a third of HSE06's."]}, "run_times": {"this_property": ["Our DFT code, r²SCAN+U single point with density of states, 2 runs (30 atoms, 75 k-points, 576-point k-mesh for the density of states, spin-polarised): 56 to 72 s each on 16 vCPUs (Intel Xeon).", "Of these, the runs added for the analysis of the shells (methods run: r²SCAN+U) used 19 vCPU-minutes.", "Of these, the runs added for the analysis of the band edges (methods run: r²SCAN+U) used 15 vCPU-minutes.", "A calculation may also rest on runs that weren't added for it."]}}